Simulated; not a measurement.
{"formula": "IrBr2Cl", "space_group": "C2/m", "property": "Bader charges", "method": {"name": "r²SCAN+rVV10, with Bader's analysis of the density", "program": "our DFT code", "known_error": "In our tests on over 100 crystals, our DFT code's and VASP's mean charges of an element differed by 0.01 e in the median, and by about 0.3 e at most, in perchlorates, where our DFT code's match a calculation with all the electrons."}, "notes": ["A Bader charge is not an oxidation state: in a salt it's usually smaller, and in an alloy it also counts how the atoms share the space.", "Our own script averages the atoms' charges, and gives any maximum of the density on a bond between two like atoms of a non-metal or metalloid to those atoms.", "The values leave out spin–orbit coupling.", "The remaining notes are on the crystal's structure and ground state.", "In our tests on compounds of Rh, Ir, Pd, Pt or Au with oxygen or a halogen, the gap in r²SCAN+rVV10 was typically 30 to 50% narrower than HSE06's, which may itself be too wide."], "structure": {"cell": {"a": 6.313, "b": 10.705, "c": 6.25, "beta": 108.6}, "sites": [["Ir", "4g", 0, 0.1641, 0], ["Br", "8j", 0.2462, 0.3269, 0.2336], ["Cl", "4i", 0.2123, 0, 0.2215]], "relaxed_in": "r²SCAN+rVV10", "starting_structure": "a calculated one from the Open Quantum Materials Database"}, "values": {"mean_charges_e": {"Ir": 0.79, "Br": -0.21, "Cl": -0.38}, "mean_basin_volumes_Å3": {"Ir": 15.8, "Br": 29.1, "Cl": 26.0}}, "ground_state": {"method": "r²SCAN+rVV10", "program": "our DFT code", "energy_above_hull_meV_per_atom": 6, "magnetic_order": "none"}, "run_times": {"this_property": ["Our DFT code, r²SCAN+rVV10 single point with Bader charges (8 atoms, 192 k-points): 32 s on 4 vCPUs (Intel Xeon)."]}}